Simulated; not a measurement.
{"formula": "C7H6BrNO", "space_group": "P2_1/c", "property": "orbital make-up of the electronic states", "method": {"name": "r²SCAN+rVV10, with Löwdin's projections of the states", "program": "our DFT code", "known_error": "In our tests on 61 crystals, our DFT code and VASP agreed within 0.05 eV on a centre and 1 point on a share nine times in ten, but another choice of orbitals often changes a share by 10 to 60% of itself, and typically moves a centre by 0.1 eV, or by 0.3 for an early metal's d and 0.7 for a metal's p."}, "notes": ["Our DFT code projects the states on free atoms' orbitals, made orthogonal by Löwdin's method, and our own script averages over energy, so counts and shares are approximate.", "A shell's centre is the mean energy of the middle 80% of its filled states, over all its element's atoms, and its marks are the means around their 10% and 90% points. Its count includes its share of the bonds, so a formally empty shell has one too.", "What a shell has below the lowest energy that is counted, as in the 2s bands of N, O and F, is left out, so its count can be short.", "Energies are from the valence-band top, and states are counted down to −12 eV. A shell may have gaps between its marks, so its centre is a mean and needn't be a level. Weight in a distant band can pull a mark far out, and the centre too.", "The shares of the highest filled and the lowest empty state are means over any states that are degenerate with them. Those within 0.3 eV can differ, since a flatter band nearby can outweigh that state.", "The rest of the states lies in shells that aren't named, such as most elements' outer s, or in no orbital, as between the atoms.", "These states are calculated without spin–orbit coupling, which would split Br 4p.", "The remaining notes are on the crystal's structure and ground state.", "In a crystal of molecules, the gap in r²SCAN+rVV10 was typically 35 to 45% narrower than by G₀W₀ in our tests."], "structure": {"cell": {"a": 7.647, "b": 3.927, "c": 22.95, "beta": 98.87}, "sites": [["C", "4e", 0.0131, 0.1299, 0.3205], ["C", "4e", 0.0679, 0.6195, 0.5919], ["C", "4e", 0.1034, 0.4963, 0.4241], ["C", "4e", 0.1138, 0.6973, 0.1439], ["C", "4e", 0.1847, 0.2529, 0.8371], ["C", "4e", 0.2351, 0.0653, 0.889], ["C", "4e", 0.4138, 0.5647, 0.4053], ["H", "4e", 0.0205, 0.4833, 0.2196], ["H", "4e", 0.1381, 0.6423, 0.4642], ["H", "4e", 0.167, 0.5611, 0.5644], ["H", "4e", 0.2473, 0.6022, 0.1566], ["H", "4e", 0.3665, -0.0147, 0.5069], ["H", "4e", 0.4846, -0.0075, 0.1207], ["O", "4e", 0.372, 0.1325, 0.5423], ["N", "4e", 0.4525, 0.7333, 0.9491], ["Br", "4e", 0.3518, 0.1332, 0.2865]], "relaxed_in": "r²SCAN+rVV10", "starting_structure": "a measured one from the Crystallography Open Database"}, "values": {"filled_shells": {"C 2p": {"electrons_per_atom": 2.8, "centre_eV": -4.76, "lower_mark_eV": -9.5, "upper_mark_eV": -0.9}, "H 1s": {"electrons_per_atom": 0.7, "centre_eV": -5.97, "lower_mark_eV": -9.9, "upper_mark_eV": -3.0}, "O 2p": {"electrons_per_atom": 4.5, "centre_eV": -4.57, "lower_mark_eV": -8.7, "upper_mark_eV": -0.6}, "N 2p": {"electrons_per_atom": 3.2, "centre_eV": -4.44, "lower_mark_eV": -8.4, "upper_mark_eV": -0.6}, "Br 4p": {"electrons_per_atom": 5.0, "centre_eV": -2.47, "lower_mark_eV": -5.6, "upper_mark_eV": -0.9}}, "shares_within_0.3_eV_of_the_valence_band_top_percent": {"C 2p": 55, "O 2p": 21, "N 2p": 14, "Br 4p": 9, "the rest": 1}, "shares_within_0.3_eV_of_the_conduction_band_bottom_percent": {"C 2p": 65, "N 2p": 24, "O 2p": 5, "Br 4p": 1, "the rest": 4}, "shares_of_the_highest_filled_state_percent": {"C 2p": 50, "Br 4p": 23, "O 2p": 15, "N 2p": 12, "the rest": 1}, "shares_of_the_lowest_empty_state_percent": {"C 2p": 68, "N 2p": 22, "O 2p": 5, "Br 4p": 2, "the rest": 3}}, "ground_state": {"method": "r²SCAN+rVV10", "program": "our DFT code", "energy_above_hull_meV_per_atom": 403, "magnetic_order": "none"}, "run_times": {"this_property": ["Our DFT code, r²SCAN+rVV10 single point with density of states (64 atoms, 84 k-points, 336-point k-mesh for the density of states): 3.4 min on 16 vCPUs (Intel Xeon)."]}}